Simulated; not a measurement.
{"material": "amorphous Ga₀.₆Hf₀.₄O₁.₇ on Si", "family": "amorphous insulators on silicon, germanium and other cubic channels", "design": {"channel": "Si", "host": "Ga", "guest": "Hf", "share": 0.4, "nitrogen": 0}, "what": "one cell of amorphous Ga₀.₆Hf₀.₄O₁.₇", "formula": "Ga24Hf16O68", "method": "Quenched from the melt with the learned potential PET-MAD, which also gave the vibrations, and relaxed with its cell in r²SCAN (our DFT code). The gap with vibrations is from one snapshot, so its difference from the gap at rest is noisy. A gap is at Γ. It passes over one filled level for every 20 anions, and up to as many empty ones that are spread over fewer than ten atoms. The optical permittivity is from r²SCAN in VASP.", "check_against_measurements": {"summary": "This method failed its check, against internal photoemission from one group on 12 channels and photoemission from seven groups on silicon. Between channels, a change in the insulator's conduction edge over the channel's valence edge was 0.68 eV off (root mean square), where 0.5 was allowed and predicting no change gives 0.70. A change of insulator was 0.69 eV off for electrons, against 0.64, and 0.87 for holes, against 0.92. Without silica, both were about twice as far off as predicting no change. Against internal photoemission, the conduction edges of insulators other than silica lay 0.5 eV too low on silicon, on average, and 0.5 eV too high on germanium. Barriers for holes were 0.7 eV too high on average, and Al₂O₃'s and HfO₂'s on silicon 0.9 to 2.3 eV too high. Nine of the alloy channels weren't compared, SiGe among them. The channel's gap, which the barrier for electrons subtracts, is unchecked, as are the density, the permittivity and the bonds.", "properties": {}}, "caveats": ["By our own rule, a cell is partly crystallised if its cations' strongest Bragg peak is over half a perfect crystal's. Glassy ones have 0.15 to 0.4 of it, and some lie between.", "The hybrid's gaps of these glasses can miss those of real films by about 2 eV either way. Silica's is 9.9 eV against a measured 8.9 (Afanas'ev and Stesmans, 2000)."], "quench_ps": 15.0, "partly_crystallised": false, "density_g_cm3": 6.767, "optical_permittivity_zz": 3.68, "gap_ev": {"r2scan": 3.26, "hse06": 4.334, "dielectric_dependent_pbe0": 5.283, "dielectric_dependent_pbe0_with_vibrations": 5.262}, "cations": {"Ga": {"anions_around": 4.458, "median_bond_angstrom": 1.886}, "Hf": {"anions_around": 6.312, "median_bond_angstrom": 2.12}}, "largest_force_left_ev_angstrom": 0.061, "structure_from_learned_potential": {"lattice_angstrom": [[11.16, 0.0, 0.0], [0.0, 11.16, 0.0], [0.0, 0.0, 11.16]], "sites_fractional": [["Hf", 0.3709, 0.1869, 0.2187], ["O", 0.4359, 0.2778, 0.37], ["O", 0.8775, 0.4101, 0.1424], ["Hf", 0.2699, 0.6533, 0.3136], ["Ga", 0.593, 0.0726, 0.8446], ["Hf", 0.0539, 0.7664, 0.1532], ["O", 0.4159, 0.0467, 0.3621], ["Ga", 0.1091, 0.8812, 0.4353], ["Ga", 0.0001, 0.7065, 0.6599], ["O", 0.5208, 0.3296, 0.5692], ["Ga", 0.7565, 0.5308, 0.1058], ["O", 0.8181, 0.9594, 0.1108], ["O", 0.1643, 0.0197, 0.9322], ["Ga", 0.3188, 0.0894, 0.9003], ["Ga", 0.4317, 0.2911, 0.7084], ["Ga", 0.6461, 0.0572, 0.1205], ["Hf", 0.8235, 0.7856, 0.4477], ["O", 0.9029, 0.8128, 0.2749], ["Ga", 0.6163, 0.6709, 0.9327], ["O", 0.4618, 0.0129, 0.9246], ["O", 0.9742, 0.531, 0.9153], ["O", 0.6568, 0.4304, 0.2009], ["O", 0.2918, 0.1877, 0.0404], ["Hf", 0.1448, 0.0917, 0.1054], ["O", 0.3202, 0.4558, 0.6082], ["O", 0.5908, 0.9068, 0.1759], ["Ga", 0.129, 0.859, 0.8902], ["O", 0.8099, 0.297, 0.9084], ["O", 0.839, 0.1644, 0.6113], ["O", 0.3302, 0.2448, 0.8302], ["O", 0.5332, 0.3556, 0.0009], ["O", 0.1267, 0.7921, 0.7357], ["O", 0.549, 0.5704, 0.5137], ["O", 0.3685, 0.1596, 0.6024], ["Hf", 0.8995, 0.0278, 0.2686], ["O", 0.2979, 0.0033, 0.1672], ["O", 0.5921, 0.2182, 0.7653], ["O", 0.7506, 0.1436, 0.2213], ["O", 0.3141, 0.9602, 0.7632], ["Ga", 0.4487, 0.8654, 0.8107], ["O", 0.426, 0.7813, 0.3916], ["O", 0.7752, 0.8805, 0.6072], ["O", 0.2385, 0.9113, 0.5354], ["Hf", 0.7416, 0.793, 0.1568], ["Ga", 0.1685, 0.493, 0.5321], ["O", 0.1391, 0.3662, 0.0155], ["O", 0.3783, 0.7169, 0.7154], ["Hf", 0.4217, 0.9035, 0.2503], ["O", 0.9956, 0.7849, 0.5134], ["Ga", 0.7322, 0.8142, 0.7587], ["O", 0.6003, 0.9277, 0.7593], ["O", 0.7441, 0.3502, 0.433], ["Ga", 0.867, 0.0598, 0.979], ["O", 0.718, 0.4305, 0.6948], ["O", 0.9348, 0.2114, 0.3249], ["Hf", 0.6504, 0.3723, 0.8734], ["O", 0.7025, 0.0828, 0.9647], ["O", 0.2057, 0.7685, 0.0052], ["O", 0.7882, 0.969, 0.3979], ["O", 0.5185, 0.1453, 0.1498], ["O", 0.1118, 0.1218, 0.6157], ["O", 0.0456, 0.961, 0.1693], ["Ga", 0.498, 0.4579, 0.1437], ["O", 0.2596, 0.4811, 0.3866], ["O", 0.1802, 0.1876, 0.2705], ["O", 0.7155, 0.5307, 0.9399], ["O", 0.7419, 0.7866, 0.9393], ["O", 0.0314, 0.3215, 0.8028], ["Ga", 0.3699, 0.5502, 0.7409], ["Ga", 0.4715, 0.1501, 0.4735], ["Ga", 0.895, 0.6838, 0.9289], ["Hf", 0.9633, 0.3523, 0.9915], ["O", 0.471, 0.7549, 0.9321], ["O", 0.623, 0.1221, 0.5299], ["Ga", 0.2549, 0.7699, 0.623], ["Hf", 0.6958, 0.2898, 0.5869], ["O", 0.9743, 0.1671, 0.0554], ["Ga", 0.6723, 0.5773, 0.6301], ["O", 0.363, 0.3609, 0.163], ["Ga", 0.754, 0.0294, 0.5466], ["O", 0.8722, 0.6616, 0.1036], ["O", 0.9285, 0.0442, 0.8293], ["O", 0.0647, 0.553, 0.658], ["Ga", 0.2578, 0.0433, 0.6324], ["Hf", 0.0838, 0.2007, 0.419], ["O", 0.8788, 0.7239, 0.766], ["Ga", 0.3473, 0.6935, 0.028], ["O", 0.0863, 0.3514, 0.5046], ["O", 0.9927, 0.8126, 0.9759], ["O", 0.6297, 0.6795, 0.7536], ["O", 0.2136, 0.6652, 0.5021], ["O", 0.248, 0.5016, 0.8451], ["O", 0.3977, 0.5389, 0.0279], ["O", 0.4597, 0.5491, 0.2978], ["Hf", 0.7832, 0.3106, 0.2668], ["O", 0.141, 0.6194, 0.1958], ["O", 0.3696, 0.7425, 0.1813], ["O", 0.0295, 0.0209, 0.4077], ["Ga", 0.0897, 0.4815, 0.8057], ["Hf", 0.9803, 0.1726, 0.7248], ["Ga", 0.5465, 0.6702, 0.3774], ["O", 0.1681, 0.8112, 0.3034], ["O", 0.6306, 0.6552, 0.1078], ["O", 0.4863, 0.4428, 0.7827], ["Hf", 0.3132, 0.3707, 0.9821], ["O", 0.7928, 0.6424, 0.5416], ["O", 0.6898, 0.7326, 0.3286], ["Hf", 0.4252, 0.4391, 0.4481]]}, "structure_after_r2scan": {"lattice_angstrom": [[11.117, -0.101, 0.099], [-0.101, 10.932, 0.054], [0.099, 0.054, 11.344]], "sites_fractional": [["Hf", 0.3831, 0.1832, 0.2183], ["O", 0.4383, 0.276, 0.3731], ["O", 0.879, 0.4107, 0.138], ["Hf", 0.2638, 0.6486, 0.3156], ["Ga", 0.6049, 0.0679, 0.8463], ["Hf", 0.0556, 0.7776, 0.1593], ["O", 0.4253, 0.0427, 0.3587], ["Ga", 0.114, 0.8878, 0.4373], ["Ga", 0.9978, 0.7092, 0.6612], ["O", 0.5237, 0.3319, 0.5695], ["Ga", 0.758, 0.5279, 0.0972], ["O", 0.8162, 0.95, 0.1221], ["O", 0.1694, 0.0282, 0.9371], ["Ga", 0.3273, 0.087, 0.9022], ["Ga", 0.4382, 0.2849, 0.7092], ["Ga", 0.6563, 0.0554, 0.1137], ["Hf", 0.8285, 0.7848, 0.4501], ["O", 0.9078, 0.8071, 0.2795], ["Ga", 0.6115, 0.6756, 0.9347], ["O", 0.4678, 0.0073, 0.9208], ["O", 0.9779, 0.5368, 0.9245], ["O", 0.6548, 0.4262, 0.1927], ["O", 0.3153, 0.1842, 0.0409], ["Hf", 0.145, 0.1224, 0.0977], ["O", 0.3138, 0.4527, 0.6106], ["O", 0.5868, 0.9042, 0.1735], ["Ga", 0.128, 0.8704, 0.8867], ["O", 0.7994, 0.3029, 0.9171], ["O", 0.8403, 0.1681, 0.6082], ["O", 0.332, 0.2435, 0.8297], ["O", 0.5218, 0.3636, 0.9933], ["O", 0.1253, 0.7935, 0.7378], ["O", 0.5435, 0.5728, 0.5188], ["O", 0.3777, 0.1531, 0.6052], ["Hf", 0.9045, 0.033, 0.2652], ["O", 0.3016, 0.0081, 0.168], ["O", 0.5958, 0.2171, 0.7674], ["O", 0.754, 0.1427, 0.2218], ["O", 0.311, 0.9565, 0.7678], ["Ga", 0.4491, 0.8628, 0.8056], ["O", 0.4146, 0.7773, 0.388], ["O", 0.7775, 0.8792, 0.6057], ["O", 0.2426, 0.9119, 0.5368], ["Hf", 0.7338, 0.788, 0.1709], ["Ga", 0.1629, 0.489, 0.5373], ["O", 0.1375, 0.3185, 0.0289], ["O", 0.3753, 0.7157, 0.7115], ["Hf", 0.4155, 0.9009, 0.2458], ["O", 0.9985, 0.7891, 0.5164], ["Ga", 0.7309, 0.8138, 0.7558], ["O", 0.6002, 0.9282, 0.7512], ["O", 0.7459, 0.3564, 0.4279], ["Ga", 0.8853, 0.0115, 0.9717], ["O", 0.72, 0.4308, 0.6944], ["O", 0.9411, 0.2204, 0.3159], ["Hf", 0.6469, 0.3773, 0.8699], ["O", 0.719, 0.0613, 0.9586], ["O", 0.1885, 0.7679, 0.0039], ["O", 0.7936, 0.9695, 0.3979], ["O", 0.534, 0.1528, 0.1451], ["O", 0.1188, 0.1223, 0.6138], ["O", 0.0525, 0.9739, 0.1699], ["Ga", 0.4958, 0.4669, 0.1457], ["O", 0.2534, 0.4724, 0.391], ["O", 0.1884, 0.1959, 0.2677], ["O", 0.7159, 0.5379, 0.9367], ["O", 0.738, 0.7933, 0.9313], ["O", 0.0278, 0.3236, 0.8098], ["Ga", 0.3649, 0.5463, 0.741], ["Ga", 0.4751, 0.1447, 0.4727], ["Ga", 0.8908, 0.6932, 0.9298], ["Hf", 0.9573, 0.3378, 0.9908], ["O", 0.4622, 0.7515, 0.9287], ["O", 0.6265, 0.1231, 0.5271], ["Ga", 0.2517, 0.7666, 0.622], ["Hf", 0.6994, 0.2939, 0.5814], ["O", 0.9625, 0.152, 0.0492], ["Ga", 0.6668, 0.5778, 0.6317], ["O", 0.3642, 0.3611, 0.1659], ["Ga", 0.7572, 0.0304, 0.544], ["O", 0.8681, 0.6698, 0.0989], ["O", 0.9389, 0.0481, 0.818], ["O", 0.0639, 0.5546, 0.6632], ["Ga", 0.2589, 0.0416, 0.6377], ["Hf", 0.0873, 0.2078, 0.4107], ["O", 0.8781, 0.7245, 0.7679], ["Ga", 0.3337, 0.6956, 0.0259], ["O", 0.0725, 0.3467, 0.5184], ["O", 0.9784, 0.8475, 0.9692], ["O", 0.6247, 0.6784, 0.7545], ["O", 0.2089, 0.6621, 0.5021], ["O", 0.2443, 0.4972, 0.8517], ["O", 0.3869, 0.5409, 0.0338], ["O", 0.4587, 0.5476, 0.3033], ["Hf", 0.7826, 0.3127, 0.2646], ["O", 0.1308, 0.6224, 0.2035], ["O", 0.3598, 0.7389, 0.1775], ["O", 0.033, 0.028, 0.4072], ["Ga", 0.0852, 0.4876, 0.81], ["Hf", 0.9855, 0.1791, 0.714], ["Ga", 0.5398, 0.6725, 0.3856], ["O", 0.1704, 0.8165, 0.3058], ["O", 0.6252, 0.6516, 0.1076], ["O", 0.4863, 0.4444, 0.7767], ["Hf", 0.3191, 0.3669, 0.9843], ["O", 0.7939, 0.6395, 0.5449], ["O", 0.6864, 0.7327, 0.3378], ["Hf", 0.4213, 0.4361, 0.4527]]}, "run_times": ["r²SCAN and HSE06 on the channel's crystal in our DFT code (8 atoms): 26 s on 16 vCPUs (Intel Xeon).", "melt, quench and vibrations of the glass with PET-MAD, 6 runs (108 atoms): 5,828 to 6,264 s each on 4 vCPUs (AMD EPYC).", "r²SCAN relaxation of the glass in our DFT code, 6 runs (108 atoms): 236 to 1,474 s each on 16 vCPUs (AMD EPYC, Intel Xeon).", "levels of the glass in our DFT code, once with HSE06 and twice with dielectric-dependent PBE0, 6 runs (108 atoms): 441 to 980 s each on 16 vCPUs (AMD EPYC, Intel Xeon).", "melt and quench of the insulator on the channel with PET-MAD, 10 runs (231 atoms): 1,062 to 1,667 s each on 16 vCPUs (AMD EPYC).", "r²SCAN relaxation of the stack in our DFT code, 10 runs (231 atoms): 153 to 307 s each on 16 vCPUs (AMD EPYC, Intel Xeon)."]}